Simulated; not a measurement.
{"series": "Ga adatoms on faces of Cu", "what_changes": "the face", "about": "These values are gathered from the members' own records, and the series may have further members that aren't given here. A pair of members is compared in the methods that have both. The methods disagree on it if two put it in opposite orders, each by more than any stated margin, and it's otherwise too close to tell if one is within that margin. Signs are counted likewise. A percentage is null where the mean size is within the margin. Agreement between methods doesn't show that they're right.", "quantities": [{"quantity": "barrier for hopping, in the easiest direction, in eV", "methods_and_checks": ["Plane-wave PAW in the DFT code. Sites and paths were searched on a learned potential that was corrected to each member's first method, and were converged in every semilocal one, while any hybrid's values are single points. A barrier for hopping is the highest saddle on the lowest route that was found from the adatom's lowest site to a copy of it, less that site's energy. On flat faces, mostly of metals, r²SCAN+rVV10's barriers have a median error of 26% against 87 measurements, which misses our mark of 20%."], "members": [{"member": "Cu(100)", "r²SCAN+rVV10": 0.465, "PBEsol": 0.454, "RPBE": 0.323}, {"member": "Cu(110)", "r²SCAN+rVV10": 0.261, "PBEsol": 0.258, "RPBE": 0.204}, {"member": "Cu(111)", "r²SCAN+rVV10": 0.054, "PBEsol": 0.053, "RPBE": 0.038}], "agreement": {"margin": 0.02, "all methods": {"on_each_member's_sign": {"agree": 3, "disagree": 0}, "on_each_pair's_order": {"agree": 3, "disagree": 0}}, "PBEsol against r²SCAN+rVV10": {"on_each_member's_sign": {"agree": 3, "disagree": 0}, "on_each_pair's_order": {"agree": 3, "disagree": 0}, "mean_difference": -0.005, "mean_absolute_difference_as_percent_of_the_mean_size": 1.9, "mean_absolute_difference_in_changes_between_members_as_percent_of_their_mean_size": 2.4}, "RPBE against r²SCAN+rVV10": {"on_each_member's_sign": {"agree": 3, "disagree": 0}, "on_each_pair's_order": {"agree": 3, "disagree": 0}, "mean_difference": -0.0717, "mean_absolute_difference_as_percent_of_the_mean_size": 27.6, "mean_absolute_difference_in_changes_between_members_as_percent_of_their_mean_size": 30.7}}}, {"quantity": "barrier for exchange with a surface atom, in eV", "methods_and_checks": ["Plane-wave PAW in the DFT code. Sites and paths were searched on a learned potential that was corrected to each member's first method, and were converged in every semilocal one, while any hybrid's values are single points. In an exchange the adatom takes a surface atom's place, and that atom becomes the adatom. On flat faces, mostly of metals, r²SCAN+rVV10's barriers have a median error of 26% against 87 measurements, which misses our mark of 20%."], "members": [{"member": "Cu(100)", "r²SCAN+rVV10": 0.797, "PBEsol": 0.8, "RPBE": 0.651}, {"member": "Cu(110)", "r²SCAN+rVV10": 0.307, "PBEsol": 0.306, "RPBE": 0.25}], "agreement": {"margin": 0.02, "all methods": {"on_each_member's_sign": {"agree": 2, "disagree": 0}, "on_each_pair's_order": {"agree": 1, "disagree": 0}}, "PBEsol against r²SCAN+rVV10": {"on_each_member's_sign": {"agree": 2, "disagree": 0}, "on_each_pair's_order": {"agree": 1, "disagree": 0}, "mean_difference": 0.001, "mean_absolute_difference_as_percent_of_the_mean_size": 0.4, "mean_absolute_difference_in_changes_between_members_as_percent_of_their_mean_size": 0.8}, "RPBE against r²SCAN+rVV10": {"on_each_member's_sign": {"agree": 2, "disagree": 0}, "on_each_pair's_order": {"agree": 1, "disagree": 0}, "mean_difference": -0.102, "mean_absolute_difference_as_percent_of_the_mean_size": 18.4, "mean_absolute_difference_in_changes_between_members_as_percent_of_their_mean_size": 18.2}}}, {"quantity": "adsorption energy, in eV", "methods_and_checks": ["Plane-wave PAW in the DFT code. Sites and paths were searched on a learned potential that was corrected to each member's first method, and were converged in every semilocal one, while any hybrid's values are single points. An adsorption energy is from the clean slab and the free atom, and is negative where the atom binds. Against 26 measured adsorption energies of metal atoms, nearly all on metals, r²SCAN+rVV10's median error is 26% (0.53 eV; always guessing the measured median gives 15%), and it binds too strongly in 21. That misses our mark of 10%."], "members": [{"member": "Cu(100)", "r²SCAN+rVV10": -3.416, "PBEsol": -3.463, "RPBE": -2.573}, {"member": "Cu(110)", "r²SCAN+rVV10": -3.654, "PBEsol": -3.704, "RPBE": -2.763}, {"member": "Cu(111)", "r²SCAN+rVV10": -3.016, "PBEsol": -3.064, "RPBE": -2.291}], "agreement": {"margin": 0.02, "all methods": {"on_each_member's_sign": {"agree": 3, "disagree": 0}, "on_each_pair's_order": {"agree": 3, "disagree": 0}}, "PBEsol against r²SCAN+rVV10": {"on_each_member's_sign": {"agree": 3, "disagree": 0}, "on_each_pair's_order": {"agree": 3, "disagree": 0}, "mean_difference": -0.0483, "mean_absolute_difference_as_percent_of_the_mean_size": 1.4, "mean_absolute_difference_in_changes_between_members_as_percent_of_their_mean_size": 0.5}, "RPBE against r²SCAN+rVV10": {"on_each_member's_sign": {"agree": 3, "disagree": 0}, "on_each_pair's_order": {"agree": 3, "disagree": 0}, "mean_difference": 0.82, "mean_absolute_difference_as_percent_of_the_mean_size": 24.4, "mean_absolute_difference_in_changes_between_members_as_percent_of_their_mean_size": 26.0}}}]}